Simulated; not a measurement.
{"formula": "K3CrPu2Se6", "space_group": "C2/m", "property": "orbital make-up of the electronic states", "method": {"name": "r²SCAN+rVV10, with Löwdin's projections of the states", "program": "our DFT code", "known_error": "In our tests on 61 crystals, our DFT code and VASP agreed within 0.05 eV on a centre and 1 point on a share nine times in ten, but another choice of orbitals often changes a share by 10 to 60% of itself, and typically moves a centre by 0.1 eV, or by 0.3 for an early metal's d and 0.7 for a metal's p."}, "notes": ["Our DFT code projects the states on free atoms' orbitals, made orthogonal by Löwdin's method, and our own script averages over energy, so counts and shares are approximate.", "A shell's centre is the mean energy of the middle 80% of its filled states, over all its element's atoms, and its marks are the means around their 10% and 90% points. Its count includes its share of the bonds, so a formally empty shell has one too.", "Energies are from the valence-band top, and states are counted down to −12 eV, or −17 for K 3p, Cr 3d, Pu 6d and Se 4p. A shell may have gaps between its marks, so its centre is a mean and needn't be a level. Weight in a distant band can pull a mark far out, and the centre too.", "In reality the 5f states of Pu are much changed by spin–orbit coupling and by correlation, which are left out, so their figures are only a rough guide.", "The shares of the highest filled and the lowest empty state are means over any states that are degenerate with them. Those within 0.3 eV can differ, since a flatter band nearby can outweigh that state.", "The rest of the states lies in shells that aren't named, such as most elements' outer s, or in no orbital, as between the atoms. Most metals' empty p shells aren't projected on, so their neighbours' counts and shares take in part of that weight.", "The d shell of Pu is wide enough to take in part of the neighbours' states, so its weight in the filled states can be too high.", "These states are calculated without spin–orbit coupling, which would split Se 4p.", "The remaining notes are on the crystal's structure and ground state.", "A partly filled 5f shell has several states in r²SCAN, and a calculation can end in one that is up to 0.1 eV per atom above the lowest, with another gap and another ranking of the magnetic orders.", "r²SCAN puts the filled 5f levels of plutonium too high and the empty ones too low, so the real gap may be much wider than r²SCAN's.", "r²SCAN+rVV10 can choose the wrong magnetic order, or give one to a crystal that really has none."], "caution": "The crystal's structure or ground state is in some doubt; see the notes after the results.", "structure": {"cell": {"a": 7.119, "b": 12.531, "c": 7.873, "beta": 107.98}, "sites": [["K", "2a", 0, 0, 0], ["K", "4g", 0, 0.3268, 0], ["Cr", "2d", 0, 0.5, 0.5], ["Pu", "4h", 0, 0.1651, 0.5], ["Se", "4i", 0.2621, 0, 0.7033], ["Se", "8j", 0.2186, 0.3476, 0.6987]], "relaxed_in": "r²SCAN+rVV10", "starting_structure": "a calculated one from the Alexandria database"}, "values": {"filled_shells": {"K 3p": {"electrons_per_atom": 6.0, "centre_eV": -14.43, "lower_mark_eV": -14.6, "upper_mark_eV": -14.2}, "Cr 3d": {"electrons_per_atom": 4.6, "centre_eV": -2.65, "lower_mark_eV": -4.0, "upper_mark_eV": -1.6}, "Pu 6d": {"electrons_per_atom": 2.0, "centre_eV": null, "lower_mark_eV": null, "upper_mark_eV": -2.0}, "Pu 5f": {"electrons_per_atom": 5.3, "centre_eV": -0.85, "lower_mark_eV": -2.1, "upper_mark_eV": -0.3}, "Se 4p": {"electrons_per_atom": 4.7, "centre_eV": -2.73, "lower_mark_eV": -4.0, "upper_mark_eV": -1.6}}, "shares_within_0.3_eV_of_the_valence_band_top_percent": {"Pu 5f": 73, "Se 4p": 21, "Pu 6d": 2, "Cr 3d": 1, "the rest": 2}, "shares_within_0.3_eV_of_the_conduction_band_bottom_percent": {"Pu 5f": 53, "Cr 3d": 21, "Se 4p": 17, "Pu 6d": 5, "the rest": 4}, "shares_of_the_highest_filled_state_percent": {"Se 4p": 50, "Pu 5f": 46, "Pu 6d": 2, "the rest": 2}, "shares_of_the_lowest_empty_state_percent": {"Pu 5f": 48, "Cr 3d": 28, "Se 4p": 14, "Pu 6d": 4, "the rest": 7}, "other_spins_edge_below_the_valence_band_top_eV": 1.26, "other_spins_edge_above_the_conduction_band_bottom_eV": 1.1, "top_and_bottom_have_opposite_spins": false}, "ground_state": {"method": "r²SCAN+rVV10", "program": "our DFT code", "energy_above_hull_meV_per_atom": 49, "magnetic_order": "ferromagnetic"}, "notes_on_the_results": {"notes": ["Part of Pu 6d lies far down, among the s bands, which pull its lower mark down to −12.8 eV, and can pull its centre too, which comes out at −4.80 eV, so neither is given as a value.", "The highest energy at which K 3p holds most of the states is −14.30 eV, and the next band begins 0.70 eV above that.", "The remaining notes are on the crystal's structure and ground state.", "The ground state's moments on plutonium are the spins alone, without the orbital moments that spin–orbit coupling brings. The real moments on plutonium, and their order, may be quite different, or they may vanish.", "A further run with spin–orbit coupling ended with markedly other moments than the ground state's, which may or may not be the coupling's doing."]}, "run_times": {"this_property": ["Our DFT code, r²SCAN+rVV10 single point with density of states (12 atoms, 100 k-points, 800-point k-mesh for the density of states, spin-polarised): 5.4 min on 16 vCPUs (Intel Xeon)."]}}